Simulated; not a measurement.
{"formula": "Bi25MnO40", "space_group": "C2", "property": "electric field gradients and quadrupole couplings", "method": {"name": "r²SCAN+U (U = 1.7 eV on Mn)", "program": "dft", "known_error": "In our tests on 74 crystals, none a known magnet or with a U, 83 quadrupole couplings lay typically 10% from the measured ones, but small ones can be far off, and in four salts with nearly degenerate d orbitals Fe's Mössbauer splittings were mostly 1.6 to 3 times too large."}, "notes": ["The gradients are for atoms at rest. Vzz is the tensor's principal value of largest size. A coupling is the size of eQVzz/h, for the isotope's tabulated quadrupole moment Q (Stone, IAEA, INDC(NDS)-0833, 2021, and for Bi arXiv:2503.19488). A site's number counts its element's sites in the structure's order. The gradients are calculated with harder PAW data than usual, which can change the gradients at elements other than Bi by about a tenth.", "Spin–orbit coupling is left out, which can move the gradients at and beside Bi. In our tests it moved some heavy elements' by next to nothing, and Bi's in Bi₂Se₃ by over half.", "The gradients are those of the magnetic state, whose order, uneven filling of the orbitals or slight distortion can give a site a gradient or an asymmetry that the structure's symmetry forbids. Where it makes a site's atoms differ, the largest is given. An NQR line leaves out the hyperfine field of that order, which would split it.", "The remaining notes are on the crystal's structure and ground state.", "In our tests on oxides, the gap in r²SCAN with a U missed measured ones by 0.5 eV on average, and was about as often too wide as too narrow.", "r²SCAN+U can choose the wrong magnetic order, or give one to a crystal that really has none."], "caution": "Some of these results are doubtful; see the notes after them.", "structure": {"cell": {"a": 14.584, "b": 10.273, "c": 14.553, "beta": 90.07}, "sites": [["Bi", "2a", 0, 0, 0], ["Bi", "4c", 0.0704, -0.006, 0.7525], ["Bi", "4c", 0.0763, 0.494, 0.247], ["Bi", "4c", 0.0764, 0.7955, 0.4008], ["Bi", "4c", 0.0861, 0.31, 0.9045], ["Bi", "4c", 0.0907, 0.6719, 0.9174], ["Bi", "4c", 0.1026, 0.1543, 0.4243], ["Bi", "4c", 0.1474, 0.6509, 0.6718], ["Bi", "4c", 0.1533, 0.1615, 0.1677], ["Bi", "4c", 0.1623, 0.8077, 0.1524], ["Bi", "4c", 0.1739, 0.2971, 0.6536], ["Bi", "4c", 0.245, 0.9781, 0.9338], ["Bi", "4c", 0.2498, 0.9468, 0.5723], ["Mn", "2b", 0, 0.473, 0.5], ["O", "4c", -0.0011, 0.1586, 0.1825], ["O", "4c", 0.0009, 0.3779, 0.405], ["O", "4c", -0.0002, 0.6758, 0.3024], ["O", "4c", -0.002, 0.8617, 0.1136], ["O", "4c", 0.0545, 0.9662, 0.3145], ["O", "4c", 0.0548, 0.4661, 0.8058], ["O", "4c", 0.095, 0.569, 0.5011], ["O", "4c", 0.1236, 0.1102, 0.6351], ["O", "4c", 0.121, 0.616, 0.1327], ["O", "4c", 0.1401, 0.1055, 0.0059], ["O", "4c", 0.1298, 0.352, 0.1299], ["O", "4c", 0.131, 0.838, 0.6174], ["O", "4c", 0.1796, 0.8013, 0.9999], ["O", "4c", 0.18, 0.2273, 0.3167], ["O", "4c", 0.1763, 0.725, 0.8097], ["O", "4c", 0.1823, 0.487, 0.9442], ["O", "4c", 0.1862, 0.7322, 0.3204], ["O", "4c", 0.1919, 0.2428, 0.8215], ["O", "4c", 0.1899, -0.0155, 0.4445], ["O", "4c", 0.201, 0.275, 0.5031]], "relaxed_in": "r²SCAN+U (U = 1.7 eV on Mn)", "starting_structure": "a calculated one from the Materials Project"}, "values": {"sites": {"Bi1": {"Vzz_1e21_V_per_m2": -9.09, "asymmetry": 0.85, "Vzz_axis": "along b", "isotope": "209Bi", "quadrupole_coupling_size_MHz": 92.7, "highest_NQR_line_MHz": 14.5}, "Bi2": {"Vzz_1e21_V_per_m2": -56.4, "asymmetry": 0.03, "Vzz_axis": "at 24° to its shortest bond (to O)", "isotope": "209Bi", "quadrupole_coupling_size_MHz": 575, "highest_NQR_line_MHz": 95.9}, "Bi3": {"Vzz_1e21_V_per_m2": -59.7, "asymmetry": 0.29, "Vzz_axis": "at 24° to its shortest bond (to O)", "isotope": "209Bi", "quadrupole_coupling_size_MHz": 609, "highest_NQR_line_MHz": 101}, "Bi4": {"Vzz_1e21_V_per_m2": -56.8, "asymmetry": 0.18, "Vzz_axis": "at 31° to its shortest bond (to O)", "isotope": "209Bi", "quadrupole_coupling_size_MHz": 580, "highest_NQR_line_MHz": 96.4}, "Bi5": {"Vzz_1e21_V_per_m2": -61.5, "asymmetry": 0.36, "Vzz_axis": "at 20° to its shortest bond (to O)", "isotope": "209Bi", "quadrupole_coupling_size_MHz": 628, "highest_NQR_line_MHz": 104}, "Bi6": {"Vzz_1e21_V_per_m2": -60.3, "asymmetry": 0.11, "Vzz_axis": "at 16° to its shortest bond (to O)", "isotope": "209Bi", "quadrupole_coupling_size_MHz": 615, "highest_NQR_line_MHz": 102}, "Bi7": {"Vzz_1e21_V_per_m2": -65.5, "asymmetry": 0.32, "Vzz_axis": "at 25° to its shortest bond (to O)", "isotope": "209Bi", "quadrupole_coupling_size_MHz": 668, "highest_NQR_line_MHz": 110}, "Bi8": {"Vzz_1e21_V_per_m2": -57.7, "asymmetry": 0.18, "Vzz_axis": "at 30° to its shortest bond (to O)", "isotope": "209Bi", "quadrupole_coupling_size_MHz": 589, "highest_NQR_line_MHz": 97.9}, "Bi9": {"Vzz_1e21_V_per_m2": -70.2, "asymmetry": 0.2, "Vzz_axis": "towards a neighbouring O", "isotope": "209Bi", "quadrupole_coupling_size_MHz": 716, "highest_NQR_line_MHz": 119}, "Bi10": {"Vzz_1e21_V_per_m2": -60.9, "asymmetry": 0.18, "Vzz_axis": "at 17° to its shortest bond (to O)", "isotope": "209Bi", "quadrupole_coupling_size_MHz": 622, "highest_NQR_line_MHz": 103}, "Bi11": {"Vzz_1e21_V_per_m2": -61.5, "asymmetry": 0.28, "Vzz_axis": "at 25° to its shortest bond (to O)", "isotope": "209Bi", "quadrupole_coupling_size_MHz": 627, "highest_NQR_line_MHz": 104}, "Bi12": {"Vzz_1e21_V_per_m2": -66.3, "asymmetry": 0.38, "Vzz_axis": "towards a neighbouring O", "isotope": "209Bi", "quadrupole_coupling_size_MHz": 676, "highest_NQR_line_MHz": 111}, "Bi13": {"Vzz_1e21_V_per_m2": -57.9, "asymmetry": 0.3, "Vzz_axis": "at 33° to its shortest bond (to O)", "isotope": "209Bi", "quadrupole_coupling_size_MHz": 591, "highest_NQR_line_MHz": 97.8}, "Mn": {"Vzz_1e21_V_per_m2": 0.186, "asymmetry": 0.66, "isotope": "55Mn", "quadrupole_coupling_size_MHz": 1.48, "highest_NQR_line_MHz": 0.415}, "O1": {"Vzz_1e21_V_per_m2": -5.64, "asymmetry": 0.47, "isotope": "17O", "quadrupole_coupling_size_MHz": 3.49, "highest_NQR_line_MHz": 1.01}, "O2": {"Vzz_1e21_V_per_m2": 6.86, "asymmetry": 0.04, "isotope": "17O", "quadrupole_coupling_size_MHz": 4.25, "highest_NQR_line_MHz": 1.27}, "O3": {"Vzz_1e21_V_per_m2": -6.26, "asymmetry": 0.4, "isotope": "17O", "quadrupole_coupling_size_MHz": 3.88, "highest_NQR_line_MHz": 1.13}, "O4": {"Vzz_1e21_V_per_m2": 3.68, "asymmetry": 0.45, "isotope": "17O", "quadrupole_coupling_size_MHz": 2.28, "highest_NQR_line_MHz": 0.658}, "O5": {"Vzz_1e21_V_per_m2": 6.43, "asymmetry": 0.89, "isotope": "17O", "quadrupole_coupling_size_MHz": 3.98, "highest_NQR_line_MHz": 1.07}, "O6": {"Vzz_1e21_V_per_m2": 6.39, "asymmetry": 0.64, "isotope": "17O", "quadrupole_coupling_size_MHz": 3.96, "highest_NQR_line_MHz": 1.11}, "O7": {"Vzz_1e21_V_per_m2": 6.8, "asymmetry": 0.04, "isotope": "17O", "quadrupole_coupling_size_MHz": 4.21, "highest_NQR_line_MHz": 1.26}, "O8": {"Vzz_1e21_V_per_m2": 6.26, "asymmetry": 0.74, "isotope": "17O", "quadrupole_coupling_size_MHz": 3.87, "highest_NQR_line_MHz": 1.07}, "O9": {"Vzz_1e21_V_per_m2": 6.61, "asymmetry": 0.78, "isotope": "17O", "quadrupole_coupling_size_MHz": 4.09, "highest_NQR_line_MHz": 1.12}, "O10": {"Vzz_1e21_V_per_m2": -2.13, "asymmetry": 0.83, "isotope": "17O", "quadrupole_coupling_size_MHz": 1.32, "highest_NQR_line_MHz": 0.358}, "O11": {"Vzz_1e21_V_per_m2": 6.44, "asymmetry": 0.8, "isotope": "17O", "quadrupole_coupling_size_MHz": 3.99, "highest_NQR_line_MHz": 1.09}, "O12": {"Vzz_1e21_V_per_m2": 6.37, "asymmetry": 0.75, "isotope": "17O", "quadrupole_coupling_size_MHz": 3.94, "highest_NQR_line_MHz": 1.09}, "O13": {"Vzz_1e21_V_per_m2": -7.23, "asymmetry": 0.18, "isotope": "17O", "quadrupole_coupling_size_MHz": 4.48, "highest_NQR_line_MHz": 1.33}, "O14": {"Vzz_1e21_V_per_m2": 6.02, "asymmetry": 0.59, "isotope": "17O", "quadrupole_coupling_size_MHz": 3.73, "highest_NQR_line_MHz": 1.06}, "O15": {"Vzz_1e21_V_per_m2": 6.53, "asymmetry": 0.92, "isotope": "17O", "quadrupole_coupling_size_MHz": 4.04, "highest_NQR_line_MHz": 1.08}, "O16": {"Vzz_1e21_V_per_m2": -6.25, "asymmetry": 0.92, "isotope": "17O", "quadrupole_coupling_size_MHz": 3.87, "highest_NQR_line_MHz": 1.04}, "O17": {"Vzz_1e21_V_per_m2": 6.31, "asymmetry": 0.74, "isotope": "17O", "quadrupole_coupling_size_MHz": 3.9, "highest_NQR_line_MHz": 1.08}, "O18": {"Vzz_1e21_V_per_m2": 6.21, "asymmetry": 0.91, "isotope": "17O", "quadrupole_coupling_size_MHz": 3.84, "highest_NQR_line_MHz": 1.03}, "O19": {"Vzz_1e21_V_per_m2": 6.13, "asymmetry": 0.78, "isotope": "17O", "quadrupole_coupling_size_MHz": 3.8, "highest_NQR_line_MHz": 1.04}, "O20": {"Vzz_1e21_V_per_m2": -6.06, "asymmetry": 0.16, "isotope": "17O", "quadrupole_coupling_size_MHz": 3.75, "highest_NQR_line_MHz": 1.12}}}, "ground_state": {"method": "r²SCAN+U", "program": "dft", "energy_above_hull_meV_per_atom": 13, "magnetic_order": "ferromagnetic", "kind_of_order_is_decided_in_this_method": false}, "notes_on_the_results": {"notes": ["By Löwdin's projections, Bi12's p orbital along the axis of Vzz holds 0.68 electrons, and the two across it 0.54 each on average; Bi7's p orbital along the axis of Vzz holds 0.70 electrons, and the two across it 0.53 each on average; Bi9's p orbital along the axis of Vzz holds 0.68 electrons, and the two across it 0.54 each on average. These counts move charge from anions to cations, so they compare only between sites with like neighbours, and to about 0.03 electron. In our tests an imbalance of under 0.2 electron followed the gradient poorly.", "Where the asymmetry is near 1, Vzz's sign and axis say little.", "The remaining notes are on the crystal's structure and ground state.", "The magnetic order is undecided, since the lowest states are too close to rank with confidence. The spins lie 8.9 Å or more apart and hardly couple, so they would be paramagnetic at all but the lowest temperatures.", "The electrons with a U may settle in several states, and this is the lowest that a search found in this cell."]}, "run_times": {"this_property": ["r²SCAN+U single point with electric field gradients (66 atoms, 50 k-points, spin-polarised, 800 eV cutoff): 14 min on 32 vCPUs (Intel Xeon).", "r²SCAN+U single point (66 atoms, 50 k-points, spin-polarised): 11 min on 16 vCPUs (Intel Xeon).", "Together these used 11 vCPU-hours."]}}